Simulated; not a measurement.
{"series": "The ions of HfFₙ(OH)2, in the gas", "what_changes": "the number of F ligands, n", "about": "These values are gathered from the members' own records, and the series may have further members that aren't given here. A pair of members is compared in the methods that have both. The methods disagree on it if two put it in opposite orders, each by more than any stated margin, and it's otherwise too close to tell if one is within that margin. Signs are counted likewise. A percentage is null where the mean size is within the margin. Agreement between methods doesn't show that they're right.", "quantities": [{"quantity": "the vertical ionisation energy, in eV", "methods_and_checks": ["Single points in PySCF, in a triple-zeta basis with diffuse functions (quadruple zeta for CCSD(T)), on ωB97X-D3(BJ) structures, with a shared spin–orbit shift and, unless the value is vertical, zero-point energy. A member may never have been made. The check that follows covers only the members that are marked as within it. On 24 measured vertical ionisation energies of transition metals' compounds (d⁰ and d¹⁰ halides and oxides, metallocenes and two carbonyls), ωB97M-V is off by a mean of 0.22 eV (2.3%), which passes the limit of 5% that was set beforehand, as do its trends."], "members": [{"member": "Hf(OH)2", "ωB97M-V": 7.08, "PBE0-D3(BJ)": 6.85, "r²SCAN-D4": 6.65, "B2GP-PLYP-D3(BJ)": 6.93, "CCSD(T)": 7.08}, {"member": "HfF(OH)2", "ωB97M-V": 7.14, "PBE0-D3(BJ)": 7.24, "r²SCAN-D4": 7.3, "B2GP-PLYP-D3(BJ)": 7.17, "CCSD(T)": 7.15}, {"member": "HfF2(OH)2", "ωB97M-V": 12.2, "PBE0-D3(BJ)": 11.78, "r²SCAN-D4": 11.44, "B2GP-PLYP-D3(BJ)": 12.2, "CCSD(T)": 12.35}], "agreement": {"margin": 0.05, "all methods": {"on_each_member's_sign": {"agree": 3, "disagree": 0}, "on_each_pair's_order": {"agree": 3, "disagree": 0}}, "PBE0-D3(BJ) against ωB97M-V": {"on_each_member's_sign": {"agree": 3, "disagree": 0}, "on_each_pair's_order": {"agree": 3, "disagree": 0}, "mean_difference": -0.183, "mean_absolute_difference_as_percent_of_the_mean_size": 2.8, "mean_absolute_difference_in_changes_between_members_as_percent_of_their_mean_size": 10.2}, "r²SCAN-D4 against ωB97M-V": {"on_each_member's_sign": {"agree": 3, "disagree": 0}, "on_each_pair's_order": {"agree": 3, "disagree": 0}, "mean_difference": -0.343, "mean_absolute_difference_as_percent_of_the_mean_size": 5.1, "mean_absolute_difference_in_changes_between_members_as_percent_of_their_mean_size": 18.0}, "B2GP-PLYP-D3(BJ) against ωB97M-V": {"on_each_member's_sign": {"agree": 3, "disagree": 0}, "on_each_pair's_order": {"agree": 3, "disagree": 0}, "mean_difference": -0.04, "mean_absolute_difference_as_percent_of_the_mean_size": 0.7, "mean_absolute_difference_in_changes_between_members_as_percent_of_their_mean_size": 3.5}, "CCSD(T) against ωB97M-V": {"on_each_member's_sign": {"agree": 3, "disagree": 0}, "on_each_pair's_order": {"agree": 3, "disagree": 0}, "mean_difference": 0.0533, "mean_absolute_difference_as_percent_of_the_mean_size": 0.6, "mean_absolute_difference_in_changes_between_members_as_percent_of_their_mean_size": 2.9}}}, {"quantity": "the adiabatic ionisation energy, in eV", "methods_and_checks": ["Single points in PySCF, in a triple-zeta basis with diffuse functions (quadruple zeta for CCSD(T)), on ωB97X-D3(BJ) structures, with a shared spin–orbit shift and, unless the value is vertical, zero-point energy. A member may never have been made. Each ion has the lowest form that any start reached. Other isomers weren't searched for, and may lie lower. The check that follows covers only the members that are marked as within it. On 23 measured adiabatic ionisation energies of transition metals' compounds (small oxides, carbonyls, Cp compounds and three monofluorides), ωB97M-V is off by a mean of 0.22 eV (2.9%), which passes the limit of 5% that was set beforehand, as do its trends."], "members": [{"member": "Hf(OH)2", "ωB97M-V": 6.66, "PBE0-D3(BJ)": 6.37, "r²SCAN-D4": 6.1, "B2GP-PLYP-D3(BJ)": 6.55, "CCSD(T)": 6.73}, {"member": "HfF(OH)2", "ωB97M-V": 6.87, "PBE0-D3(BJ)": 6.91, "r²SCAN-D4": 6.93, "B2GP-PLYP-D3(BJ)": 6.91, "CCSD(T)": 6.93}, {"member": "HfF2(OH)2", "ωB97M-V": 11.44, "PBE0-D3(BJ)": 11.19, "r²SCAN-D4": 11.05, "B2GP-PLYP-D3(BJ)": 11.51, "CCSD(T)": 11.6}], "agreement": {"margin": 0.05, "all methods": {"on_each_member's_sign": {"agree": 3, "disagree": 0}, "on_each_pair's_order": {"agree": 3, "disagree": 0}}, "PBE0-D3(BJ) against ωB97M-V": {"on_each_member's_sign": {"agree": 3, "disagree": 0}, "on_each_pair's_order": {"agree": 3, "disagree": 0}, "mean_difference": -0.167, "mean_absolute_difference_as_percent_of_the_mean_size": 2.3, "mean_absolute_difference_in_changes_between_members_as_percent_of_their_mean_size": 6.9}, "r²SCAN-D4 against ωB97M-V": {"on_each_member's_sign": {"agree": 3, "disagree": 0}, "on_each_pair's_order": {"agree": 3, "disagree": 0}, "mean_difference": -0.297, "mean_absolute_difference_as_percent_of_the_mean_size": 4.0, "mean_absolute_difference_in_changes_between_members_as_percent_of_their_mean_size": 13.0}, "B2GP-PLYP-D3(BJ) against ωB97M-V": {"on_each_member's_sign": {"agree": 3, "disagree": 0}, "on_each_pair's_order": {"agree": 3, "disagree": 0}, "mean_difference": 0.0, "mean_absolute_difference_as_percent_of_the_mean_size": 0.9, "mean_absolute_difference_in_changes_between_members_as_percent_of_their_mean_size": 3.8}, "CCSD(T) against ωB97M-V": {"on_each_member's_sign": {"agree": 3, "disagree": 0}, "on_each_pair's_order": {"agree": 3, "disagree": 0}, "mean_difference": 0.0967, "mean_absolute_difference_as_percent_of_the_mean_size": 1.2, "mean_absolute_difference_in_changes_between_members_as_percent_of_their_mean_size": 2.1}}}, {"quantity": "the adiabatic electron affinity, in eV", "methods_and_checks": ["Single points in PySCF, in a triple-zeta basis with diffuse functions (quadruple zeta for CCSD(T)), on ωB97X-D3(BJ) structures, with a shared spin–orbit shift and, unless the value is vertical, zero-point energy. A member may never have been made. Each ion has the lowest form that any start reached. Other isomers weren't searched for, and may lie lower. The check that follows covers only the members that are marked as within it. On 36 measured adiabatic electron affinities of transition metals' compounds (mostly oxides and carbonyls, with only two halides), ωB97M-V is off by a mean of 0.20 eV (9.8%), which passes the limit of 12% that was set beforehand, as do its trends."], "members": [{"member": "Hf(OH)2", "ωB97M-V": 0.1, "PBE0-D3(BJ)": 0.25, "r²SCAN-D4": 0.48, "B2GP-PLYP-D3(BJ)": 0.15, "CCSD(T)": 0.15}, {"member": "HfF(OH)2", "ωB97M-V": 0.68, "PBE0-D3(BJ)": 0.63, "r²SCAN-D4": 0.55, "B2GP-PLYP-D3(BJ)": 0.69, "CCSD(T)": 0.77}, {"member": "HfF2(OH)2", "note": "In ωB97M-V the anion lies above the neutral and a free electron, so it's at best metastable.", "ωB97M-V": -0.3, "PBE0-D3(BJ)": -0.22, "r²SCAN-D4": -0.19, "B2GP-PLYP-D3(BJ)": -0.26, "CCSD(T)": -0.21}], "agreement": {"margin": 0.05, "all methods": {"on_each_member's_sign": {"agree": 3, "disagree": 0}, "on_each_pair's_order": {"agree": 3, "disagree": 0}}, "PBE0-D3(BJ) against ωB97M-V": {"on_each_member's_sign": {"agree": 3, "disagree": 0}, "on_each_pair's_order": {"agree": 3, "disagree": 0}, "mean_difference": 0.06, "mean_absolute_difference_as_percent_of_the_mean_size": 25.9, "mean_absolute_difference_in_changes_between_members_as_percent_of_their_mean_size": 20.4}, "r²SCAN-D4 against ωB97M-V": {"on_each_member's_sign": {"agree": 3, "disagree": 0}, "on_each_pair's_order": {"agree": 3, "disagree": 0}, "mean_difference": 0.12, "mean_absolute_difference_as_percent_of_the_mean_size": 57.4, "mean_absolute_difference_in_changes_between_members_as_percent_of_their_mean_size": 52.0}, "B2GP-PLYP-D3(BJ) against ωB97M-V": {"on_each_member's_sign": {"agree": 3, "disagree": 0}, "on_each_pair's_order": {"agree": 3, "disagree": 0}, "mean_difference": 0.0333, "mean_absolute_difference_as_percent_of_the_mean_size": 9.3, "mean_absolute_difference_in_changes_between_members_as_percent_of_their_mean_size": 4.1}, "CCSD(T) against ωB97M-V": {"on_each_member's_sign": {"agree": 3, "disagree": 0}, "on_each_pair's_order": {"agree": 3, "disagree": 0}, "mean_difference": 0.0767, "mean_absolute_difference_as_percent_of_the_mean_size": 21.3, "mean_absolute_difference_in_changes_between_members_as_percent_of_their_mean_size": 4.1}}}, {"quantity": "the peak of the total cross section for ionisation by electrons, in Å²", "methods_and_checks": ["The binary-encounter-Bethe (BEB) model, on PySCF's Hartree–Fock orbitals with its threshold moved to DFT's ionisation energy, or on G₀W₀'s levels from ωB97X-D3(BJ). Both have core potentials beyond Ne. On 1 measured peak cross section of a transition metal's compound, BEB on Hartree–Fock's levels is off by 0.30 Å² (2.0%), but that is too few to judge."], "members": [{"member": "Hf(OH)2", "BEB on Hartree–Fock's levels": 8.57, "BEB on G₀W₀'s levels": 9.87}, {"member": "HfF(OH)2", "BEB on Hartree–Fock's levels": 8.5, "BEB on G₀W₀'s levels": 10.0}, {"member": "HfF2(OH)2", "BEB on Hartree–Fock's levels": 8.63, "BEB on G₀W₀'s levels": 10.3}], "agreement": {"BEB on G₀W₀'s levels against BEB on Hartree–Fock's levels": {"on_each_member's_sign": {"agree": 3, "disagree": 0}, "on_each_pair's_order": {"agree": 2, "disagree": 1}, "mean_difference": 1.49, "mean_absolute_difference_as_percent_of_the_mean_size": 17.4, "mean_absolute_difference_in_changes_between_members_as_percent_of_their_mean_size": 284.6}}}, {"quantity": "the mean static electronic polarisability, in Å³", "methods_and_checks": ["ωB97M-V without its VV10 term, in PySCF, with all electrons in x2c-TZVPPall and diffuse functions. The polarisability is the electronic part alone, from the dipole in small static fields. The check that follows covers only the members that are marked as within it. On 16 measured polarisabilities (of hydrides, halides, three metallocenes and OsO4), ωB97M-V is off by a mean of 0.31 Å³ (3.6%), which passes the limit of 6% that was set beforehand, as do its trends."], "members": [{"member": "Hf(OH)2", "ωB97M-V": 11.9}, {"member": "HfF(OH)2", "ωB97M-V": 8.6}, {"member": "HfF2(OH)2", "ωB97M-V": 6.58}]}]}